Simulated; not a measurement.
{"title": "HF adding across the Si–N back bond (to *NH) of (*N)₂(*NH)Si(OH), on β-Si₃N₄(0001) with 6.0 OH and 6.0 NH per nm²", "sort": "addition across a back bond", "process": "chemical etching, by neutral molecules or atoms in a vacuum, with no ions, light or solvent", "equation": "(*N)₂(*NH)Si(OH) + HF(g) → (*N)₂SiF(OH)···*NH₂", "notation": "A star marks an atom that is bound to the rest of the solid, a dot a dangling bond, and (g) one molecule or atom in the gas.", "surface": "β-Si₃N₄(0001) with 6.0 OH and 6.0 NH per nm².", "molecules": ["HF, hydrogen fluoride"], "series": [{"series": "A molecule breaks one of a surface atom's bonds (the proton's relay: none; the surface: β-Si₃N₄(0001) with 6.0 OH and 6.0 NH per nm²; the site: 1; the bond: to *NH (a back bond); the atom's end groups: (OH); the atom's bonds to the solid: 3)", "what_changes": "the etchant", "here": "HF"}, {"series": "A molecule breaks one of a surface atom's bonds (the etchant: HF; the surface: β-Si₃N₄(0001) with 6.0 OH and 6.0 NH per nm²; the site: 1; the bond: to *NH (a back bond); the atom's end groups: (OH); the atom's bonds to the solid: 3)", "what_changes": "the proton's relay", "here": "none"}, {"series": "A molecule breaks one of a surface atom's bonds (the etchant: HF; the proton's relay: none; the surface: β-Si₃N₄(0001) with 6.0 OH and 6.0 NH per nm²; the site: 1; the atom's end groups: (OH); the atom's bonds to the solid: 3; the kind of bond: one to the solid)", "what_changes": "the bond", "here": "to *NH (a back bond)"}, {"series": "A molecule breaks one of a surface atom's bonds (the etchant: HF; the proton's relay: none; the surface: β-Si₃N₄(0001) with 6.0 OH and 6.0 NH per nm²; the site: 1; the bond: to *NH (a back bond); the atom's bonds to the solid: 3)", "what_changes": "the atom's end groups", "here": "(OH)"}, {"series": "A molecule breaks one of a surface atom's bonds (the etchant: HF; the proton's relay: none; the atom's end groups: (OH); the atom's bonds to the solid: 3; the kind of bond: one to the solid)", "what_changes": "the surface and its site, and where an atom has unlike bonds the one that breaks", "here": "β-Si₃N₄(0001) with 6.0 OH and 6.0 NH per nm²; site 1; (*N)₂(*NH)Si(OH); bond to *NH (a back bond)"}], "method": {"slab": "The slab was cut from the bulk crystal, with five atomic planes. Its lowest layers are held at the bulk's places, and their cut bonds are capped with H. Its top was annealed with the learned potential PET-MAD-S 1.6, and r²SCAN+rVV10 then chose among several forms. For this record DFT relaxed all but the 60 held atoms of the slab's 150 (Si₄₅N₆₀H₃₆O₉), in a periodic cell of 13.16 by 13.16 Å at 120° (1.50 nm²) that is 25 Å high. The cell's sides and the held atoms' places were set beforehand, with our DFT code, another plane-wave PAW code.", "dft": "Plane-wave PAW DFT in VASP 6.6.1, with a cutoff of 500 eV, the Γ point alone, Gaussian smearing of 0.01 eV and a dipole correction. Each gas is one molecule in a box, at the same cutoff. The PAW datasets are VASP's F_GW_new, H_GW, N_GW_new, O_GW_new and Si, whose projectors are applied in real space on slabs. Structures were converged on r²SCAN+rVV10's own forces, to 0.03 eV/Å unless a doubt says otherwise, by our optimiser, in which a learned potential only chooses the next point. Each energy is then a single point from a fresh start, with its total moment held at a whole number. Where a closed shell on a slab had orbitals that polarise easily, or a narrow gap, a start with opposed moments was tried too, and a triplet if that won, if the gap was narrow or, in r²SCAN+rVV10, if one atom had filled and empty levels close together. A molecule with a small gap was tried at other total moments. Other methods began from r²SCAN+rVV10's moments, and on a slab kept an open shell's total. The lowest state is given, and that search can miss a lower one. The values in HSE06-D3(BJ), rev-vdW-DF2 and RPBE are such single points on r²SCAN+rVV10's structures, and not those methods' own minima or saddles. RPBE has no dispersion term, so can put a state that dispersion binds, as it does a large adsorbed molecule, far too high. Short launches in RPBE start each run, seed its spins, and print the charges of r²SCAN+rVV10's orbitals, which they then hold still. Their energies and forces, of which VASP can warn, aren't used. HSE06's exact exchange is on VASP's coarser grid (PRECFOCK = Fast), which by an estimate puts about 1% of such cases off by 0.02 to 0.05 eV, or over 10% of a small value.", "search": "Paths were searched with the potential PET-MAD (PET-MAD-S 1.6, learned from r²SCAN without spin), with D3(BJ) added. From 1 choice of reacting atoms it relaxed 179 poses with the bonds half made, tried to climb from 26 of them to saddles, and drove the bonds from 16 other starts, and found 26 paths, repeats included. 3 of the lowest paths were then tried in DFT. The record gives one that runs downhill from the gas if there is one, and otherwise the lowest, preferring those without side reactions. Each saddle has a negative curvature in DFT, and was followed down on both sides. A lower path, or another reaction altogether, may exist. Any barrier between the gas and the path's start wasn't searched for in DFT. Beside those counts, a second search from 40 new starts, with another learned potential, offered DFT one further path. Adsorbed forms were then sought again, by 115 relaxations on PET-MAD, this time also keeping those in which a proton passes to a base. DFT relaxed 1 of the new forms.", "clusters": "A value “on a cluster” is the slab's in HSE06-D3(BJ), plus the named method's less HSE06-D3(BJ)'s on H10FN3OSi2, which is cut from each structure around the reacting atoms, with H on its 7 cut bonds. A gas is its own cluster. Those runs are PySCF's, all-electron and scalar-relativistic (X2C), with density fitting and no counterpoise correction. The functionals are in x2c-TZVPPall with added diffuse functions, and the VV10 and rVV10 terms are evaluated on densities that were converged without them. CCSD(T) is on restricted Hartree–Fock orbitals in x2c-TZVPPall, with a frozen core, and without the empty natural orbitals that MP2 and HSE06 hardly fill. MP2 adds those orbitals and the step to x2c-QZVPPall with diffuse functions, without extrapolating. Whatever the cluster leaves out, such as most of a molecule's binding by dispersion, stays the hybrid's. As a test of the cut, the change from r²SCAN+rVV10 to HSE06-D3(BJ) in the barrier differs by 0.05 eV between cluster and slab, or 5% of that value. In six steps of deposition, ωB97M-V's values on a cluster lay a mean 0.07 eV (6%) from its values on the whole slab in our DFT code, mostly binding more, and 0.19 eV (25%) for one adsorption.", "zero_point_terms": "They are harmonic, from the vibrations of 10 atoms at and around the reacting bonds, with all the others held. DFT's are from central differences of 0.03 Å, which soften the turning of an X–H, so that a free H₂'s or HF's reads up to about 200i cm⁻¹. "}, "known_errors": ["Where 17 saddles from the same search were set against experiments, mostly for small molecules on silicon and metals, r²SCAN+rVV10's energy from the gas was off by 0.38 eV on average (70% of their mean size), and too low in 16. Against seven measured activation energies of eliminations from silanes, halodisilanes and germanes in the gas, r²SCAN+rVV10 with zero-point terms was off by 0.18 eV on average (8%), and missed our mark on the changes between like reactions (0.28 eV off, or about 100% of their mean size). On those molecules ωB97M-V (7%) and CCSD(T) (5%) met our marks. The highest step of one atom's removal didn't predict the measured activation energies of eight whole etches of Si and SiO₂, and missed our mark. Three of those, all by halogens or their atoms, had a stage for which no path to a stable product was found, and the other five were off by 0.8 eV on average (about 80%). These checks, and any counts of repeated searches, are from calculations in our DFT code, another code. The quickest 26 of 28 steps that were searched afresh in both codes had the same sort of outcome, though in one a search found only a part of the path. Their r²SCAN+rVV10 barriers and other energies differed by a mean 0.018 eV (under 2%), and by at most 0.05 eV but for two reaction energies (0.13 and 0.28 eV), whose searches probably found different products. The other 2 weren't compared.", "In a random 44 steps with a whole barrier, a harder search from another seed moved that by a mean 0.04 eV (3%), and lowered no highest saddle by over 0.05 eV, but in two it found only a barrier 0.3 or 0.5 eV (5 or 48%) higher. Of eight with a partial or stray path, it lowered one by 1.05 eV (75% of those barriers' mean). Of 11 with no barrier, it gave a saddle in one. ", "Energies are electronic ones, extrapolated to no smearing, with no zero-point, thermal or entropy terms and no spin–orbit coupling. They hold for this slab and coverage, and the slab's size wasn't varied for this case.", "A lower adsorbed form may still lie nearby. "], "reacting_bonds": {"mechanism_searched": "The reacting Si atom gains F, and its N gains H. The learned potential found no product in which those two stay apart, so they may keep a dative bond (···).", "site_and_mechanism": "directly", "bonds_to_form": ["Si85–F151", "N99–H152"], "bonds_to_break": ["F151–H152"], "bonds_free_to_break_or_stay": ["Si85–N99"]}, "outcome": "Two saddles were found on the path.", "values": [{"quantity": "barrier", "definition": "The energy of saddle 2 less that of the adsorbed complex. It's the path's largest rise from a minimum to a later saddle. The path itself starts 0.33 eV above the latter, and no barrier between those two was calculated.", "eV": {"r²SCAN+rVV10": 1.07, "CCSD(T) on a cluster": 1.23, "HSE06-D3(BJ)": 1.22, "rev-vdW-DF2": 1.06, "RPBE": 1.39, "ωB97M-V on a cluster": 1.14}, "agreement": "The slab's 3 methods with dispersion span 0.16 eV, or 15% of r²SCAN+rVV10's value.", "zero_point_term_to_add_eV": {"r²SCAN+rVV10": 0.04}}, {"quantity": "saddle's energy from the gas", "definition": "The energy of saddle 2 less that of the reactants apart. It's negative where the saddle lies below the gas's level.", "eV": {"r²SCAN+rVV10": 0.48, "CCSD(T) on a cluster": 0.77, "HSE06-D3(BJ)": 0.69, "rev-vdW-DF2": 0.53, "RPBE": 1.12, "ωB97M-V on a cluster": 0.64}, "agreement": "The slab's 3 methods with dispersion agree on the sign, and span 0.21 eV, or 44% of r²SCAN+rVV10's value. RPBE, without dispersion, has the same sign as r²SCAN+rVV10.", "zero_point_term_to_add_eV": {"r²SCAN+rVV10": 0.12}}, {"quantity": "reverse barrier", "definition": "The energy of saddle 1 less that of intermediate 1. It's the largest such rise on the way back from the path's end. Each method takes its own largest such value, among the sound states that it calculated, so in CCSD(T) on a cluster and HSE06-D3(BJ) it's from the path's end to saddle 2.", "eV": {"r²SCAN+rVV10": 0.17, "CCSD(T) on a cluster": 0.25, "HSE06-D3(BJ)": 0.2, "rev-vdW-DF2": 0.2, "RPBE": 0.24, "ωB97M-V on a cluster": 0.22}, "agreement": "The slab's 3 methods with dispersion span 0.03 eV, or 18% of r²SCAN+rVV10's value.", "zero_point_term_to_add_eV": {"r²SCAN+rVV10": -0.11}}, {"quantity": "adsorption energy", "definition": "The energy of the adsorbed complex less that of the reactants apart. It's negative where the gas binds, before it reacts. Only places near the reacting sites were searched.", "eV": {"r²SCAN+rVV10": -0.59, "CCSD(T) on a cluster": -0.46, "HSE06-D3(BJ)": -0.52, "rev-vdW-DF2": -0.54, "RPBE": -0.27, "ωB97M-V on a cluster": -0.5}, "agreement": "The slab's 3 methods with dispersion agree on the sign, and span 0.07 eV, or 12% of r²SCAN+rVV10's value. RPBE, without dispersion, has the same sign as r²SCAN+rVV10.", "zero_point_term_to_add_eV": {"r²SCAN+rVV10": 0.08}}, {"quantity": "reaction energy", "definition": "The energy of the path's end less that of the reactants apart. It's negative where the step releases energy. The product is the minimum in which this path ends, and may not be the lowest.", "eV": {"r²SCAN+rVV10": 0.31, "CCSD(T) on a cluster": 0.52, "HSE06-D3(BJ)": 0.5, "rev-vdW-DF2": 0.37, "RPBE": 0.96, "ωB97M-V on a cluster": 0.45}, "agreement": "The slab's 3 methods with dispersion agree on the sign, and span 0.19 eV, or 61% of r²SCAN+rVV10's value. RPBE, without dispersion, has the same sign as r²SCAN+rVV10.", "zero_point_term_to_add_eV": {"r²SCAN+rVV10": 0.16}}, {"quantity": "reaction energy to the lowest product found", "definition": "The same equation's energy, to the lowest product found, which another step's search on this surface had reached, and DFT relaxed again here. No path to that product was calculated. This case's series take this value. Its route or site: directly. In it Si85 is bonded to F151, O133, N94, N79 and N99; N99 is bonded to H152, H132, Si72 and Si85; F151 is bonded to Si85; H152 is bonded to N99.", "eV": {"r²SCAN+rVV10": 0.22, "HSE06-D3(BJ)": 0.41, "rev-vdW-DF2": 0.3, "RPBE": 0.84}, "agreement": "The slab's 3 methods with dispersion agree on the sign, and span 0.19 eV, or 86% of r²SCAN+rVV10's value. RPBE, without dispersion, has the same sign as r²SCAN+rVV10."}], "rate_constants": {"about": "log₁₀ of rates in s⁻¹ over one saddle at one site, by harmonic transition-state theory. Each takes its method's energies, and r²SCAN+rVV10's quantum vibrations of the atoms that the zero-point terms cover, with those under 50 cm⁻¹ raised to that. The spread is that of the methods with dispersion. It isn't the whole error, since tunnelling, other paths, anharmonic motion and the other atoms' entropy are left out. None is given where a barrier is too low for the theory, or from a molecule that the method binds by under 3kT. They haven't been checked against measurements, and aren't rates of growth or etching.", "tables": [{"of": "From the gas over saddle 2. It's for a free site and an ideal gas at 1 Torr, and holds while adsorbed molecules mostly desorb again. None is given where they would mostly fill the site.", "rates": [{"celsius": 25, "log10_per_second": {"r²SCAN+rVV10": -7.3, "CCSD(T) on a cluster": -12.2, "HSE06-D3(BJ)": -11.0, "rev-vdW-DF2": -8.1, "RPBE": -18.1, "ωB97M-V on a cluster": -10.1}, "spread_in_decades": 4.9}, {"celsius": 250, "log10_per_second": {"r²SCAN+rVV10": -3.2, "CCSD(T) on a cluster": -6.0, "HSE06-D3(BJ)": -5.3, "rev-vdW-DF2": -3.7, "RPBE": -9.3, "ωB97M-V on a cluster": -4.8}, "spread_in_decades": 2.8}, {"celsius": 600, "log10_per_second": {"r²SCAN+rVV10": -1.0, "CCSD(T) on a cluster": -2.6, "HSE06-D3(BJ)": -2.2, "rev-vdW-DF2": -1.3, "RPBE": -4.7, "ωB97M-V on a cluster": -1.9}, "spread_in_decades": 1.6}]}, {"of": "From the adsorbed complex over saddle 2. The molecule can desorb instead, so this doesn't rank gases by how readily they react.", "rates": [{"celsius": 25, "log10_per_second": {"r²SCAN+rVV10": -6.5, "CCSD(T) on a cluster": -9.3, "HSE06-D3(BJ)": -9.1, "rev-vdW-DF2": -6.5, "RPBE": -11.9, "ωB97M-V on a cluster": -7.8}, "spread_in_decades": 2.8}, {"celsius": 250, "log10_per_second": {"r²SCAN+rVV10": 1.5, "CCSD(T) on a cluster": 0.0, "HSE06-D3(BJ)": 0.1, "rev-vdW-DF2": 1.6, "RPBE": -1.5, "ωB97M-V on a cluster": 0.8}, "spread_in_decades": 1.6}, {"celsius": 600, "log10_per_second": {"r²SCAN+rVV10": 5.8, "CCSD(T) on a cluster": 4.9, "HSE06-D3(BJ)": 5.0, "rev-vdW-DF2": 5.8, "RPBE": null, "ωB97M-V on a cluster": 5.4}, "spread_in_decades": 0.9}]}, {"of": "Backwards from intermediate 1 over saddle 1. In CCSD(T) on a cluster another of the path's rises is larger, so there the step can be slower than this.", "rates": [{"celsius": 25, "log10_per_second": {"r²SCAN+rVV10": 11.6, "CCSD(T) on a cluster": 11.4, "HSE06-D3(BJ)": 11.4, "rev-vdW-DF2": 11.0, "RPBE": 10.5, "ωB97M-V on a cluster": 10.8}, "spread_in_decades": 0.8}, {"celsius": 250, "log10_per_second": {"r²SCAN+rVV10": null, "CCSD(T) on a cluster": 12.1, "HSE06-D3(BJ)": 12.1, "rev-vdW-DF2": 11.9, "RPBE": 11.6, "ωB97M-V on a cluster": 11.8}}, {"celsius": 600, "log10_per_second": {"r²SCAN+rVV10": null, "CCSD(T) on a cluster": null, "HSE06-D3(BJ)": null, "rev-vdW-DF2": null, "RPBE": 12.2, "ωB97M-V on a cluster": 12.3}}]}]}, "states": {"about": "All of these are r²SCAN+rVV10's, unless a key names another method. An atom's number is its place in the cell, and a bonded neighbour is any atom within about 1.3 times the sum of the covalent radii, which at a saddle can be a mere contact. Energies count from the surface before the step, with any arriving gas far away. An imaginary wavenumber is from DFT's curvature along a direction that the optimiser's model gave, so its size is roughly a lower limit. Stiff vibrations are the harmonic ones above 1300 cm⁻¹, of the atoms around the reacting bonds alone. A slab's gap and edges are those of the whole thin slab at its k-points, surface states and underside included, so they aren't the material's own. Where a molecule has no bound empty level, its LUMO is a state of its box. The dipole is the whole cell's, and is positive where its positive end is on top. Bader's charges are from VASP's smooth valence density, in basins that critic2 found, and in tests lay up to 0.23 e from those of our DFT code (about 6% of Si's, and 10% of H's). ", "in_order": [{"state": "the surface before the step", "is": "a minimum", "lengths_Å": {"Si85–N99": 1.72}, "stiff_vibrations_per_cm": [3405, 3608], "bonded_neighbours_Å": {"Si85": "O133 1.63, N99 1.72, N94 1.72, N79 1.74", "N99": "H132 1.02, Si85 1.72, Si72 1.72"}, "bader_charges_e": {"Si85": 3.13, "N99": -2.0}, "gap_eV": {"r²SCAN+rVV10": 4.63, "HSE06-D3(BJ)": 5.02}, "band_edges_from_the_vacuum_eV": {"r²SCAN+rVV10": {"highest_filled": -6.62, "lowest_empty": -1.99}, "HSE06-D3(BJ)": {"highest_filled": -7.26, "lowest_empty": -2.24}}, "dipole_e_Å": -1.22, "angles_deg": {"Si85–N99–Si72": 127}}, {"state": "the arriving gas", "is": "a molecule of HF", "lengths_Å": {"F151–H152": 0.92}, "stiff_vibrations_per_cm": [4055], "bonded_neighbours_Å": {"F151": "H152 0.92", "H152": "F151 0.92"}, "bader_charges_e": {"F151": -0.77, "H152": 0.77}, "homo_lumo_gap_eV": {"r²SCAN+rVV10": 9.72, "HSE06-D3(BJ)": 10.73}}, {"state": "the adsorbed complex", "is": "a minimum off the path, the lowest that was found with the gas whole, which may lie at another site", "energy_eV": -0.59, "lengths_Å": {"F151–H152": 0.97, "H152–O133": 1.58, "F151–H143": 1.72}, "stiff_vibrations_per_cm": [3071, 3182, 3491], "bonded_neighbours_Å": {"O133": "H136 1.00, Si85 1.66", "H143": "O140 0.98", "F151": "H152 0.97", "H152": "F151 0.97"}, "bader_charges_e": {"O133": -1.48, "H143": 0.71, "F151": -0.81, "H152": 0.77, "sum over the atoms from the gas": -0.04}, "gap_eV": {"r²SCAN+rVV10": 4.63, "HSE06-D3(BJ)": 5.04}, "dipole_e_Å": -1.31}, {"state": "the path's start", "is": "a minimum", "energy_eV": -0.27, "lengths_Å": {"Si85–F151": 3.08, "N99–H152": 1.56, "F151–H152": 1.02, "Si85–N99": 1.75}}, {"state": "saddle 1", "is": "a saddle", "energy_eV": -0.26, "lengths_Å": {"Si85–F151": 3.02, "N99–H152": 1.35, "F151–H152": 1.13, "Si85–N99": 1.77}, "angles_deg": {"H152–F151–Si85": 40, "N99–Si85–F151": 55, "F151–H152–N99": 167, "Si85–N99–H152": 93}, "imaginary_wavenumber_per_cm": 326, "stiff_vibrations_per_cm": [1403, 1489, 3356, 3633], "bonded_neighbours_Å": {"Si85": "O133 1.63, N94 1.70, N79 1.72, N99 1.77", "N99": "H132 1.03, H152 1.35, Si85 1.77, Si72 1.79", "F151": "H152 1.13", "H152": "F151 1.13, N99 1.35"}, "bader_charges_e": {"Si85": 3.13, "N99": -1.92, "F151": -0.79, "H152": 0.63, "sum over the atoms from the gas": -0.16}, "gap_eV": {"r²SCAN+rVV10": 4.63, "HSE06-D3(BJ)": 5.03}, "dipole_e_Å": -1.13}, {"state": "intermediate 1", "is": "a minimum", "energy_eV": -0.42, "lengths_Å": {"Si85–F151": 3.22, "N99–H152": 1.04, "F151–H152": 1.83, "Si85–N99": 1.82}, "stiff_vibrations_per_cm": [1567, 2918, 3088, 3295], "bonded_neighbours_Å": {"Si85": "O133 1.61, N94 1.70, N79 1.72, N99 1.82", "N99": "H132 1.03, H152 1.04, Si85 1.82, Si72 1.83", "F151": "none", "H152": "N99 1.04"}, "bader_charges_e": {"Si85": 3.12, "N99": -1.82, "F151": -0.81, "H152": 0.53, "sum over the atoms from the gas": -0.28}, "gap_eV": {"r²SCAN+rVV10": 4.63, "HSE06-D3(BJ)": 5.03}, "dipole_e_Å": -1.34}, {"state": "saddle 2", "is": "a saddle", "energy_eV": 0.48, "lengths_Å": {"Si85–F151": 2.14, "N99–H152": 1.03, "F151–H152": 1.89, "Si85–N99": 1.83}, "angles_deg": {"H152–F151–Si85": 71, "N99–Si85–F151": 73, "F151–H152–N99": 105, "Si85–N99–H152": 106}, "imaginary_wavenumber_per_cm": 229, "stiff_vibrations_per_cm": [1604, 3207, 3280, 3722], "bonded_neighbours_Å": {"Si85": "O133 1.65, N79 1.75, N94 1.78, N99 1.83, F151 2.14", "N99": "H152 1.03, H132 1.03, Si72 1.81, Si85 1.83", "F151": "Si85 2.14", "H152": "N99 1.03"}, "bader_charges_e": {"Si85": 3.12, "N99": -1.84, "F151": -0.85, "H152": 0.55, "sum over the atoms from the gas": -0.3}, "gap_eV": {"r²SCAN+rVV10": 4.62, "HSE06-D3(BJ)": 5.02}, "dipole_e_Å": -1.14}, {"state": "the path's end", "is": "a minimum", "energy_eV": 0.31, "lengths_Å": {"Si85–F151": 1.74, "N99–H152": 1.03, "F151–H152": 1.97, "Si85–N99": 1.87}, "stiff_vibrations_per_cm": [1636, 3182, 3254, 3791], "bonded_neighbours_Å": {"Si85": "O133 1.68, F151 1.74, N79 1.78, N94 1.84, N99 1.87", "N99": "H132 1.03, H152 1.03, Si72 1.80, Si85 1.87", "F151": "Si85 1.74", "H152": "N99 1.03"}, "bader_charges_e": {"Si85": 3.16, "N99": -1.81, "F151": -0.88, "H152": 0.54, "sum over the atoms from the gas": -0.34}, "gap_eV": {"r²SCAN+rVV10": 4.61, "HSE06-D3(BJ)": 5.01}, "dipole_e_Å": -0.89}]}, "structures": {"about": "Positions in Å of the reacting groups and the atoms that hold them, with the vacuum along +z. The minima and saddles are r²SCAN+rVV10's. The slab is periodic in its plane, so two bonded atoms may be printed a cell apart.", "the path's start": "Si72 -1.16 2.37 11.59; N79 1.98 1.39 11.53; Si85 1.63 2.23 12.99; N94 2.20 3.83 13.10; N99 -0.12 2.27 13.02; H132 -0.46 2.94 13.72; O133 2.25 1.48 14.30; F151 -0.09 0.31 14.68; H152 -0.17 1.01 13.95", "saddle 1": "Si72 -1.16 2.37 11.58; N79 1.99 1.39 11.53; Si85 1.65 2.23 12.99; N94 2.20 3.83 13.09; N99 -0.12 2.26 13.03; H132 -0.44 2.96 13.71; O133 2.24 1.47 14.30; F151 -0.09 0.35 14.59; H152 -0.19 1.15 13.80", "saddle 2": "Si72 -1.22 2.44 11.51; N79 1.89 1.34 11.59; Si85 1.50 2.07 13.14; N94 2.13 3.73 13.10; N99 -0.26 2.59 13.03; H132 -0.40 3.52 13.44; O133 2.37 1.54 14.43; F151 0.31 0.44 13.87; H152 -0.78 1.97 13.67", "the path's end": "Si72 -1.21 2.45 11.52; N79 1.93 1.35 11.58; Si85 1.46 1.97 13.18; N94 2.11 3.69 13.10; N99 -0.29 2.61 13.05; H132 -0.42 3.55 13.45; O133 2.48 1.60 14.46; F151 0.54 0.57 13.64; H152 -0.81 2.00 13.71"}, "notes_on_the_results": {"doubts": ["The crystal's own narrow channels run straight through the slab, to its held back. Its lowest empty level lies at its back."]}, "run_times": ["search for the lowest product with the learned potential PET-MAD and D3(BJ) (152 atoms): 701 s on 16 vCPUs (AMD EPYC).", "search for the step's paths with the learned potential PET-MAD and D3(BJ) (152 atoms): 5,159 s on 16 vCPUs (AMD EPYC).", "starts for a second search with the learned potential PET-MAD and D3(BJ) (152 atoms): 815 s on 8 vCPUs (AMD EPYC).", "searches for saddles and their ends with a learned potential, and not DFT (152 atoms): 107 s on one shared H100.", "single points on a second search's paths with the learned potential PET-MAD and D3(BJ) (152 atoms): 139 s on 4 vCPUs (AMD EPYC).", "search for adsorbed complexes with the learned potential PET-MAD and D3(BJ) (152 atoms): 1,269 s on 16 vCPUs (AMD EPYC).", "single points of a molecule or a capped cluster in HSE06-D3(BJ), ωB97M-V, r²SCAN+rVV10, in a triple-zeta basis, in PySCF, 7 runs (2 to 17 atoms): 10 to 158 s each on 8 vCPUs (AMD EPYC).", "CCSD(T) of a molecule or a capped cluster in a triple-zeta basis, with MP2 in a quadruple-zeta one, in PySCF, 2 runs (2 to 15 atoms): 10 to 250 s each on 8 vCPUs (AMD EPYC).", "CCSD(T) of a molecule or a capped cluster in a triple-zeta basis, with MP2 in a quadruple-zeta one, in PySCF, 5 runs (17 atoms): 168 to 304 s each on 16 vCPUs (AMD EPYC, Intel Xeon)."]}